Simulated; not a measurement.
{"formula": "LiV2F10·2H2O", "space_group": "P1", "property": "Bader charges", "method": {"name": "r²SCAN+U+rVV10 (U = 1 eV on V), with Bader's analysis of the density", "program": "our DFT code", "known_error": "In our tests on over 100 crystals, our DFT code's and VASP's mean charges of an element differed by 0.01 e in the median, and by about 0.3 e at most, in perchlorates, where our DFT code's match a calculation with all the electrons."}, "notes": ["Sites are numbered by element in the order of the structure's list, and are given only where an element's atoms differ by 0.05 e or more.", "A Bader charge is not an oxidation state: in a salt it's usually smaller, and in an alloy it also counts how the atoms share the space.", "Our own script averages the atoms' charges, and gives any maximum of the density on a bond between two like atoms of a non-metal or metalloid to those atoms.", "The remaining notes are on the crystal's structure and ground state.", "In our tests on five chlorides and bromides, the gap in r²SCAN with a U was up to 1.5 eV too narrow. We have tested no fluoride, whose gap may be several eV too narrow.", "r²SCAN+U+rVV10 can choose the wrong magnetic order, or give one to a crystal that really has none.", "A U can give moments to a compound with one d electron that really has none, as it does the metal SrVO₃, and VO₂, whose ions really pair."], "caution": "The crystal's structure or ground state is in some doubt; see the notes after the results.", "values": {"mean_charges_e": {"Li": 0.91, "V": 2.53, "O": -1.21, "H": 0.67, "F": -0.62}, "charges_of_unlike_sites_e": {"V1": 2.43, "V2": 2.63, "F1": -0.64, "F2": -0.53, "F3": -0.7, "F4": -0.51, "F5": -0.67, "F6": -0.67, "F7": -0.63, "F8": -0.75, "F9": -0.63, "F10": -0.5}, "mean_basin_volumes_Å3": {"Li": 3.0, "V": 6.2, "O": 15.1, "H": 1.5, "F": 14.5}}, "structure": {"cell": {"a": 5.43, "b": 4.984, "c": 7.625, "alpha": 81.4, "beta": 82.36, "gamma": 75.69}, "sites": [["Li", "1a", -0.0848, 0.0501, -0.012], ["V", "1a", 0.4525, 0.941, 0.784], ["V", "1a", 0.9991, 0.4469, 0.2866], ["O", "1a", 0.6306, 0.6729, 0.3377], ["O", "1a", 0.768, 0.6477, 0.7215], ["H", "1a", 0.5432, 0.7314, 0.2289], ["H", "1a", 0.5938, 0.8298, 0.4084], ["H", "1a", 0.752, 0.4537, 0.7527], ["H", "1a", 0.9432, 0.6598, 0.7311], ["F", "1a", -0.0185, 0.6722, 0.077], ["F", "1a", 0.0878, 0.7016, 0.3791], ["F", "1a", 0.1672, 0.1991, 0.8571], ["F", "1a", 0.2989, 0.2607, 0.2207], ["F", "1a", 0.251, 0.7267, 0.7328], ["F", "1a", 0.4664, 0.7806, 0.0138], ["F", "1a", 0.4838, 1.0868, 0.556], ["F", "1a", 0.6718, 0.1587, 0.8358], ["F", "1a", 0.836, 0.2398, 0.1902], ["F", "1a", 0.9606, 0.2525, 0.4904]], "relaxed_in": "r²SCAN+U+rVV10 (U = 1 eV on V)", "starting_structure": "a calculated one from the Materials Project"}, "ground_state": {"method": "r²SCAN+U+rVV10", "program": "our DFT code", "energy_above_hull_meV_per_atom": 33, "magnetic_order": "ferromagnetic", "kind_of_order_is_decided_in_this_method": false}, "notes_on_the_results": {"notes": ["The remaining notes are on the crystal's structure and ground state.", "The crystal's relaxation moved far from the starting structure.", "The magnetic order is undecided, since the lowest states are too close to rank with confidence.", "The gap depends on the order: in r²SCAN+U+rVV10 and on the same k-points, another state, with opposed spins and no net moment, has a gap that is 0.08 eV wider."]}, "run_times": {"this_property": ["Our DFT code, r²SCAN+U+rVV10 single point with Bader charges (19 atoms, 224 k-points, spin-polarised): 1.8 min on 16 vCPUs (Intel Xeon)."]}}